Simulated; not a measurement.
{"reaction": "[Rh(H₂O)₆]³⁺ + C₃H₄N₂ ⇌ [Rh(C₃H₄N₂)(H₂O)₅]³⁺ + H₂O", "what": "Binding of C₃H₄N₂, to give Rh(III) with 1 × pyrazole, at a net charge of +3", "ligand": {"name": "pyrazole", "as_a_neutral_molecule": "C₃H₄N₂", "SMILES_without_its_movable_protons,_and_with_its_donors_numbered": "c1cc[n-:1][n:2]1"}, "about": "An equilibrium in water at 25 °C and infinite dilution, of the sort that decides what wet etches, cleans and polishes dissolve and keep in solution. A complex here has one central atom, and is given in its lowest form found, with whatever number of bound waters that has. Ions and ligands are crossed to fill series, so many of these species would really precipitate, polymerise or react further, or form too slowly to be seen, and none of that is considered.", "series": ["Binding of C₃H₄N₂, to give M(III) with 1 × pyrazole, at a net charge of +3", "Binding of L, with a charge of 0, to give Rh(III) with 1 × L, at a net charge of +3", "Binding of C₃H₄N₂, to give Rh(III) with n × pyrazole, at a net charge of +3"], "method": {"solvent": "There are two models of the water, both inside a continuum. The fuller one gives each solute 12 explicit outer waters, beyond any that are bound to its centre. The other has no outer waters. The continuum has no hydrogen bonds, and hydrates small or highly charged ions too weakly, so without outer waters a reaction that neutralises charge is often too favourable by many powers of ten.", "structures": "The learned potential OrbMol-v2, with a cheap continuum and corrections from DFT, searched the number of bound waters, the donors, the protons' places, the shape and the conformation. The lowest forms were then relaxed in B3LYP-D4 by PySCF, in C-PCM water with SMD's radii, with def2-SVP on H to F, def2-TZVP on heavier atoms (less the main groups' f functions), and diffuse functions on N, chalcogens and halogens. They were ranked by their free energy in ωB97M-V, the main method, less 8 kJ/mol for each bound water, which is our estimate of its gain from outer waters. The lowest was given outer waters, as were any close second and any likely form with one or two more bound waters, which may last only among outer ones. The lowest of those was then taken, by that method and the potential's vibrations, or by DFT's own where those were in doubt. It's used in every method. The model with no outer waters uses the form from which that cluster was begun, which needn't be its own lowest. Except under its clusters, a species is described below as it is with no outer waters.", "outer_waters": "The learned potential searched about 250 arrangements of the outer waters on that form, and B3LYP-D4 relaxed the whole of the likeliest cluster in which the solute keeps its protons and ligands. Its vibrations are from one-sided differences of DFT's forces, less the potential's estimate of their anharmonic error. A solute X has the chemical potential of X(H₂O)₁₂, less that of (H₂O)₁₂ at a twelfth of the liquid's concentration. One minimum so stands for the liquid's many arrangements. Bound waters may come off as it relaxes, which leaves more than 12 outer ones, and those further ones are subtracted at water's own chemical potential. The solute's conformation isn't searched again among the waters, so it may keep an inner hydrogen bond that they would really open. A free ligand, or an ion with only water's ligands, usually has the mean of two or three independent searches. Any CCSD(T) value with outer waters is ωB97M-V's, plus what CCSD(T) changes in the reaction without them, in which each proton is for this counted as H₃O⁺ less H₂O. There is none if a species has another form among the waters.", "free_energies": "All methods share the terms for nuclear motion: a rigid rotor with B3LYP-D4's unscaled harmonic vibrations, from differences of its forces, with Grimme's free-rotor entropy for modes under about 100 cm⁻¹. Small imaginary wavenumbers, which waters' nearly free turns often give, count as real. The terms include the spin's multiplicity and the symmetry number, which for a complex and its clusters is that of its donors on the nearest ideal polyhedron, halved if it's chiral and its ligand isn't. A linear complex has the whole molecule's, if that is larger. Other forms, conformers and orbital degeneracy aren't counted. Solutes are at 1 mol/L, and water is the pure liquid.", "energies": "Final energies are single points by PySCF, in the def2-TZVPD basis with density fitting, in SMD's continuum of water at 25 °C, with SMD18's radii for Br and I and at least 2 Å for each metal. Elements past Kr have def2's scalar-relativistic core potentials, and there is no other relativity, no spin–orbit coupling and no counterpoise correction. The second continuum is C-PCM, with 1.2 times the van der Waals radii (1.32 Å for H, and at least 2.4 Å for metals) and no surface tensions. The values in a vacuum are on the same structures. There most ions with two or more negative charges don't bind their last electrons, which only the basis holds in. CCSD(T) is a composite estimate of its basis limit in a vacuum, with ωB97M-V's solvation energy added: Hartree–Fock in quadruple zeta, MP2's correlation extrapolated from triple and quadruple zeta (both by PySCF), and Psi4's DLPNO-CCSD(T) less its local MP2 in triple zeta, with its normal cut-offs, but for a tight one on pairs and looser ones on triples. The bases are jun-cc-pV(n+d)Z for H, B to F and Al to Cl, cc-pwCVnZ for the d block, and aug-cc-pwCVnZ less its highest diffuse shell for the heavier p block, with core potentials from Cu on. The d block's outer cores and the heavier p block's d shells are correlated, and other cores are frozen. On 14 small reactions of ours, the local approximation was 0.014 eV (0.6% of their mean size) from canonical CCSD(T) on average, and at most 0.04 eV (3%), and bound every complex a little too weakly.", "water": "With outer waters, a water molecule's chemical potential is the step from (H₂O)₁₂ to (H₂O)₁₃, by the means of about 16 searches of each. Without them, it's that of one molecule in the continuum, at 55.34 mol/L.", "properties": "Charges, spins and Wiberg's bond orders are of ωB97M-V's orbitals in SMD, in intrinsic atomic orbitals that are built on the free atoms' Hartree–Fock orbitals. The frontier levels are that calculation's too, where the lowest empty one is often a diffuse state, and the dipole is about the centre of mass.", "tests": "Of 464 species that were searched again with twice the starts, 13 came out over 14 kJ/mol lower with outer waters, which is 2.5 powers of ten in a constant, and 13 as much higher. The largest fall was 25 kJ/mol. Of 925 searches of outer waters on ions that had several, 1 ended over 25 kJ/mol above their middle one, or the lower of two. Such a stray is left out, but wouldn't be noticed in a complex with a ligand, which nearly always has only one. In 189 reactions with no outer waters, ωB97M-V/def2-QZVPPD was 2.9 kJ/mol from the main method on average (4.2% of their free energies' mean size). In 189 reactions with no outer waters, ωB97M-V by Psi4 was 0.9 kJ/mol from the main method on average (1.3% of their free energies' mean size).", "runs": "The runs below include those on rival forms, whose warnings needn't apply to the forms that are used."}, "results": [{"model": "with 12 outer waters", "equation": "[Rh(H₂O)₆]³⁺ + C₃H₄N₂ ⇌ [Rh(C₃H₄N₂)(H₂O)₅]³⁺ + H₂O", "known_error": "Against 553 binding constants that were measured, or follow from measured constants, ωB97M-V's values with 12 outer waters were 2.5 powers of ten off on average (50% of their mean size), with a mean error of +1.8. The other methods' average misses were: PBE0-D3(BJ) 3.3, r²SCAN-D4 2.9, CCSD(T) 2.5 (on 131). Between like-charged cases that differ only in the ion or the ligand, the 2741 changes were off by 67% of their measured mean size, and 92% of the 1754 of a power of ten or more had the right sign. Within one oxidation state, the 2708 changes were off by 67% of their measured mean size, and 92% of the 1736 of a power of ten or more had the right sign. The check of ωB97M-V, whose marks were 2 powers of ten, 50% and 85%, was missed. For the 270 with a ligand that we class, like this one, as binding by one donor, the mean error was +0.3, with a standard deviation of 1.9. Too few have this case's charges or this ion or this ligand to give an error for those.", "scatter": "Independent searches of one solute's outer waters scatter by about 6 kJ/mol, which here is a standard deviation of about 1.3 in the value.", "log₁₀ K of binding": {"ωB97M-V": 11.0, "PBE0-D3(BJ)": 11.3, "r²SCAN-D4": 11.1, "CCSD(T)": 12.1}, "agreement": "The 4 methods agree in sign, and span 1.1, or 10% of ωB97M-V's value. They share the structures and the model of the water, whose errors aren't in that spread."}, {"model": "with no outer waters", "equation": "[Rh(H₂O)₆]³⁺ + C₃H₄N₂ ⇌ [Rh(C₃H₄N₂)(H₂O)₅]³⁺ + H₂O", "known_error": "Against 553 binding constants that were measured, or follow from measured constants, ωB97M-V's values with no outer waters were 9.3 powers of ten off on average (185% of their mean size), with a mean error of +9.3. The other methods' average misses were: PBE0-D3(BJ) 10.0, r²SCAN-D4 10.1, LC-ωPBE-D3(BJ) 10.4, CCSD(T) 9.1 (on 188). Between like-charged cases that differ only in the ion or the ligand, the 2741 changes were off by 121% of their measured mean size, and 93% of the 1754 of a power of ten or more had the right sign. Within one oxidation state, the 2708 changes were off by 120% of their measured mean size, and 93% of the 1736 of a power of ten or more had the right sign. The check of ωB97M-V, whose marks were 2 powers of ten, 50% and 85%, was missed. For the 270 with a ligand that we class, like this one, as binding by one donor, the mean error was +6.9, with a standard deviation of 5.1. Too few have this case's charges or this ion or this ligand to give an error for those.", "log₁₀ K of binding": {"ωB97M-V": 9.3, "PBE0-D3(BJ)": 10.5, "r²SCAN-D4": 9.9, "LC-ωPBE-D3(BJ)": 10.9, "CCSD(T)": 10.4}, "agreement": "The 5 methods agree in sign, and span 1.6, or 17% of ωB97M-V's value. They share the structures and the model of the water, whose errors aren't in that spread.", "in_another_continuum": {"ωB97M-V in C-PCM": 11.9}}], "free_energy's_parts_kJ_per_mol": {"ωB97M-V energy in a vacuum": -229.6, "ωB97M-V SMD solvation": 160.3, "B3LYP-D4 nuclear motion, with spin and symmetry": 16.0, "total with no outer waters": -53.2, "ωB97M-V change to the model with outer waters": -9.3, "total with 12 outer waters": -62.5}, "species": [{"species": "[Rh(H₂O)₆]³⁺", "spin": "singlet", "spins_tried": ["singlet"], "coordination_number": 6, "shape": "octahedral", "bonds_to_the_centre": [{"donor": "H₂O", "B3LYP-D4_lengths_Å": [2.039, 2.039, 2.04, 2.04, 2.041, 2.042], "ωB97M-V_bond_orders": [0.37, 0.37, 0.37, 0.37, 0.37, 0.37]}], "ωB97M-V_charges_e": {"Rh": 1.47, "H₂O, on average": 0.26}, "most_positive_proton": {"on": "O", "ωB97M-V_charge_e": 0.458, "B3LYP-D4_bond_length_Å": 0.976}, "ωB97M-V_levels_eV": {"highest filled": -11.937, "lowest empty": -0.807}, "ωB97M-V_dipole_D": 5.54, "ωB97M-V_SMD_solvation_energy_kJ_per_mol": -2022.3, "CCSD_T1_diagnostic": 0.0169, "B3LYP-D4_zero_point_energy_kJ_per_mol": 412.5, "symmetry_number": 24, "searched": {"relaxations by the learned potential": 264, "constitutions ranked by DFT": 4, "forms that DFT began to relax": 5}, "its_clusters_with_outer_waters": [{"hydrogen_bonds_given_to_the_outer_waters": 12, "hydrogen_bonds_taken_from_them": 3, "ωB97M-V_charge_on_them_e": 1.0, "B3LYP-D4_bonds_to_the_centre_Å": {"H₂O": [2.039, 2.041, 2.051, 2.056, 2.058, 2.059]}, "ωB97M-V_chemical_potential_less_that_with_no_outer_waters_kJ_per_mol": -100.4}, {"hydrogen_bonds_given_to_the_outer_waters": 12, "hydrogen_bonds_taken_from_them": 4, "ωB97M-V_charge_on_them_e": 0.99, "B3LYP-D4_bonds_to_the_centre_Å": {"H₂O": [2.039, 2.042, 2.045, 2.051, 2.061, 2.067]}, "ωB97M-V_chemical_potential_less_that_with_no_outer_waters_kJ_per_mol": -102.0}, {"hydrogen_bonds_given_to_the_outer_waters": 12, "hydrogen_bonds_taken_from_them": 3, "ωB97M-V_charge_on_them_e": 1.0, "B3LYP-D4_bonds_to_the_centre_Å": {"H₂O": [2.043, 2.046, 2.048, 2.051, 2.059, 2.06]}, "ωB97M-V_chemical_potential_less_that_with_no_outer_waters_kJ_per_mol": -105.0}]}, {"species": "C₃H₄N₂", "spin": "singlet", "the_ligands'_movable_protons_are_on": {"ring N": 1}, "most_positive_proton": {"on": "N", "ωB97M-V_charge_e": 0.366, "B3LYP-D4_bond_length_Å": 1.018}, "ωB97M-V_most_negative_donor's_charge_e": -0.34, "ωB97M-V_levels_eV": {"highest filled": -9.419, "lowest empty": 1.356}, "ωB97M-V_dipole_D": 3.29, "ωB97M-V_SMD_solvation_energy_kJ_per_mol": -28.4, "CCSD_T1_diagnostic": 0.012, "B3LYP-D4_zero_point_energy_kJ_per_mol": 186.8, "symmetry_number": 1, "searched": {"relaxations by the learned potential": 132, "constitutions ranked by DFT": 1, "forms that DFT began to relax": 1}, "its_clusters_with_outer_waters": [{"hydrogen_bonds_given_to_the_outer_waters": 1, "hydrogen_bonds_taken_from_them": 2, "ωB97M-V_charge_on_them_e": -0.06, "ωB97M-V_chemical_potential_less_that_with_no_outer_waters_kJ_per_mol": 16.0}, {"hydrogen_bonds_given_to_the_outer_waters": 1, "hydrogen_bonds_taken_from_them": 2, "ωB97M-V_charge_on_them_e": -0.07, "ωB97M-V_chemical_potential_less_that_with_no_outer_waters_kJ_per_mol": 16.1}, {"hydrogen_bonds_given_to_the_outer_waters": 1, "hydrogen_bonds_taken_from_them": 2, "ωB97M-V_charge_on_them_e": -0.06, "ωB97M-V_chemical_potential_less_that_with_no_outer_waters_kJ_per_mol": 13.5}]}, {"species": "[Rh(C₃H₄N₂)(H₂O)₅]³⁺", "spin": "singlet", "spins_tried": ["singlet"], "coordination_number": 6, "shape": "octahedral", "opposite_each_other": ["H₂O and H₂O", "H₂O and H₂O", "H₂O and ring N of C₃H₄N₂"], "bonds_to_the_centre": [{"donor": "ring N of C₃H₄N₂", "B3LYP-D4_lengths_Å": [1.997], "ωB97M-V_bond_orders": [0.51]}, {"donor": "H₂O", "B3LYP-D4_lengths_Å": [2.043, 2.043, 2.044, 2.045, 2.084], "ωB97M-V_bond_orders": [0.37, 0.37, 0.37, 0.36, 0.29]}], "ωB97M-V_charges_e": {"Rh": 1.4, "C₃H₄N₂": 0.36, "H₂O, on average": 0.25}, "the_ligands'_movable_protons_are_on": {"ring N": 1}, "most_positive_proton": {"on": "O", "ωB97M-V_charge_e": 0.459, "B3LYP-D4_bond_length_Å": 0.976}, "ωB97M-V_levels_eV": {"highest filled": -10.146, "lowest empty": -0.766}, "ωB97M-V_dipole_D": 11.88, "ωB97M-V_SMD_solvation_energy_kJ_per_mol": -1859.6, "CCSD_T1_diagnostic": 0.0169, "B3LYP-D4_zero_point_energy_kJ_per_mol": 539.5, "symmetry_number": 4, "searched": {"relaxations by the learned potential": 176, "constitutions ranked by DFT": 4, "forms that DFT began to relax": 7}, "B3LYP-D4_harmonic_wavenumbers_cm⁻¹": "41 80 121 129 132 160 169 174 181 188 204 212 216 229 248 256 295 317 434 463 469 476 479 563 623 633 660 664 672 690 707 779 826 856 878 892 898 918 923 941 969 1059 1081 1139 1217 1294 1410 1451 1527 1564 1601 1606 1611 1620 1624 3270 3281 3289 3571 3678 3680 3684 3688 3702 3752 3752 3752 3755 3773", "B3LYP-D4_atoms_Å": "Rh 0.000 0.000 0.000; C -1.971 -3.465 1.069; C -3.098 -2.652 1.022; C -2.626 -1.383 0.654; N -1.297 -1.438 0.490; N -0.911 -2.702 0.744; H -1.843 -4.519 1.306; H -4.127 -2.936 1.228; H -3.162 -0.450 0.501; O 1.371 1.470 -0.549; O 0.152 -0.757 -1.893; O -1.559 1.168 -0.616; O -0.159 0.752 1.893; O 1.526 -1.205 0.636; H 2.059 1.641 0.120; H 2.286 -1.215 0.024; H -1.079 0.926 2.169; H 0.901 -0.370 -2.385; H -1.398 2.122 -0.492; H 0.075 -2.959 0.696; H 0.318 1.597 2.002; H -1.768 1.048 -1.562; H 0.273 -1.724 -1.937; H 1.879 -0.948 1.509; H 0.970 2.336 -0.749", "its_clusters_with_outer_waters": [{"hydrogen_bonds_given_to_the_outer_waters": 10, "hydrogen_bonds_taken_from_them": 1, "ωB97M-V_charge_on_them_e": 0.91, "B3LYP-D4_bonds_to_the_centre_Å": {"ring N of C₃H₄N₂": [2.002], "H₂O": [2.039, 2.041, 2.049, 2.056, 2.083]}, "ωB97M-V_chemical_potential_less_that_with_no_outer_waters_kJ_per_mol": -105.6}], "the_first_cluster's_B3LYP-D4_atoms_Å": "Rh 0.000 0.000 0.000; C -2.040 -3.334 1.326; C -2.938 -3.003 0.318; C -2.415 -1.844 -0.278; N -1.276 -1.506 0.338; N -1.060 -2.410 1.306; H -2.022 -4.149 2.047; H -3.851 -3.528 0.048; H -2.793 -1.244 -1.101; O 1.383 1.502 -0.412; O 0.457 -0.879 -1.801; O -1.494 1.025 -0.941; O -0.531 0.797 1.800; O 1.421 -1.074 1.013; H 1.834 1.910 0.391; H 2.163 -1.436 0.445; H -1.517 0.698 1.947; H 1.332 -0.556 -2.138; H -1.590 1.947 -0.567; H -0.206 -2.358 1.861; H -0.330 1.777 1.913; H -1.274 1.159 -1.913; H 0.572 -1.873 -1.691; H 1.836 -0.574 1.768; H 1.030 2.262 -0.957; O -0.690 4.170 4.644; H -0.310 3.624 5.351; H -0.417 5.076 4.862; O 1.012 -3.434 -1.478; H 1.893 -3.218 -1.100; H 0.520 -3.856 -0.757; O 2.546 2.574 1.674; H 2.688 1.806 2.271; H 3.424 3.003 1.524; O 4.916 3.841 1.168; H 5.392 4.135 1.961; H 5.557 3.292 0.689; O 2.536 0.212 3.093; H 3.356 -0.199 3.412; H 1.944 0.230 3.863; O -0.008 3.352 2.129; H 0.972 3.293 2.037; H -0.205 3.664 3.046; O -1.559 3.548 -0.067; H -2.373 4.061 0.047; H -1.060 3.600 0.787; O 3.279 -2.085 -0.581; H 3.396 -1.356 -1.233; H 4.159 -2.297 -0.236; O -0.824 1.607 -3.436; H -0.261 2.351 -3.126; H -0.205 0.944 -3.780; O 2.942 0.095 -2.195; H 3.336 0.527 -2.967; H 2.647 0.807 -1.585; O -3.127 0.445 2.173; H -3.566 1.178 2.632; H -3.575 0.385 1.314; O 0.436 3.510 -1.898; H 0.983 4.300 -2.025; H -0.317 3.775 -1.318"}], "run_times": ["a search by a learned potential (OrbMol-v2, with a cheap continuum), with single points by B3LYP-D4 in C-PCM water in PySCF, 3 runs (3 to 19 atoms): 18 to 146 s each on 8 vCPUs (AMD EPYC).", "relaxation of the likeliest forms by B3LYP-D4 in C-PCM water, in PySCF, 2 runs (19 to 25 atoms): 352 to 597 s each on 8 vCPUs (AMD EPYC).", "a search by a learned potential (OrbMol-v2, with a cheap continuum), with single points and forces by B3LYP-D4 in C-PCM water in PySCF, 2 runs (19 to 25 atoms): 122 to 500 s each on 8 vCPUs (AMD EPYC).", "relaxation of the likeliest forms by B3LYP-D4 in C-PCM water, in PySCF, 2 runs (3 to 9 atoms): 17 to 26 s each on 4 vCPUs (AMD EPYC).", "vibrations by B3LYP-D4 in C-PCM water, in PySCF, 2 runs (3 to 9 atoms): 5 to 80 s each on 4 vCPUs (AMD EPYC, Intel Xeon).", "def2-TZVPD single points in PySCF, in four functionals in SMD water, and in ωB97M-V also in C-PCM and a vacuum, 10 runs (3 to 25 atoms): 11 to 1,622 s each on 4 vCPUs (AMD EPYC, Intel Xeon).", "vibrations by B3LYP-D4 in C-PCM water, in PySCF, 2 runs (19 to 25 atoms): 204 to 985 s each on 16 vCPUs (AMD EPYC, Intel Xeon).", "a search of outer waters by a learned potential (OrbMol-v2, with a cheap continuum), 7 runs (45 to 61 atoms): 498 to 1,566 s each on 32 vCPUs (AMD EPYC, Intel Xeon).", "relaxation with outer waters by B3LYP-D4 in C-PCM water, in PySCF, 7 runs (45 to 61 atoms): 387 to 1,229 s each on 16 vCPUs (AMD EPYC).", "vibrations with outer waters by B3LYP-D4 in C-PCM water, in PySCF, 12 runs (45 to 61 atoms): 1,292 to 2,590 s each on 32 vCPUs (AMD EPYC, Intel Xeon).", "def2-TZVPD single points in PySCF, in three functionals in SMD water, 6 runs (45 to 55 atoms): 629 to 1,508 s each on 16 vCPUs (AMD EPYC).", "def2-TZVPD single points in PySCF, in three functionals in SMD water (61 atoms): 904 s on 32 vCPUs (AMD EPYC)."]}